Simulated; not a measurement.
{"formula": "LaMg2Cu2Ge2", "space_group": "R-3m", "property": "plasma frequency and Fermi velocity", "method": {"name": "r²SCAN", "program": "The DFT code and BoltzTraP2 26.3.1", "known_error": "In our tests on 28 metals, its plasma frequencies missed the measured ones by 13% in the median and were mostly too high, most of all in the magnets Fe and FeSn, at 1.7 and 2.6 times the measured."}, "notes": ["BoltzTraP2 interpolated the bands from 169 irreducible k-points. The sums over the Fermi surface are at 300 K, without spin–orbit coupling. The plasma frequency is Drude's, unscreened. All electrons are taken to have one mean free path λ, which isn't calculated. Correlations that make electrons heavier are left out."], "structure": {"cell": {"a": 4.275, "c": 25.09}, "sites": [["La", "3a", 0, 0, 0], ["Mg", "6c", 0, 0, 0.1359], ["Cu", "6c", 0, 0, 0.4245], ["Ge", "6c", 0, 0, 0.2522]], "relaxed_in": "r²SCAN", "starting_structure": "a calculated one from the Alexandria database"}, "values": {"plasma_frequency_eV": 3.7, "rms_fermi_velocity_1e5_m_per_s": 6.62, "resistivity_times_mean_free_path_1e-16_ohm_m2": 24.6, "lowest_plasma_frequency_eV": 3.66, "highest_plasma_frequency_eV": 3.79, "resistivity_times_mean_free_path_along_best_axis_1e-16_ohm_m2": 23.6, "resistivity_times_mean_free_path_along_worst_axis_1e-16_ohm_m2": 25.1}, "ground_state": {"method": "r²SCAN", "program": "dft", "energy_above_hull_meV_per_atom": 30, "magnetic_order": "none"}, "notes_on_the_results": {"notes": ["The plasma frequency is 3.66 eV in the ab plane and 3.79 along c, with a root mean square of 3.70. On their own k-mesh, these sums have 0.23 states per eV and atom at the Fermi level.", "The resistivity times λ is 25.1 × 10⁻¹⁶ Ω m² in the ab plane and 23.6 along c, with a harmonic mean of 24.6."]}, "run_times": {"this_property": ["r²SCAN single point with band energies, 2 runs (7 atoms, 392 k-points): 14 s (bands at 66 k-points) and 20 s (bands at 169 k-points) on 4 vCPUs (AMD EPYC).", "r²SCAN single point with band energies (7 atoms, 392 k-points, bands at 320 k-points): 11 s on 16 vCPUs (AMD EPYC).", "BoltzTraP2, band interpolation and Boltzmann transport, 2 runs (7 atoms, 5 bands): 4 s (66 irreducible k-points) and 5 s (169 irreducible k-points) on 4 vCPUs (AMD EPYC).", "Together these used 5.8 vCPU-minutes."]}}